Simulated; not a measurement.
{"formula": "HfZr2Ti", "space_group": "I-4m2", "property": "magnetic moments under pressure", "method": {"name": "r²SCAN, from cells of slightly less and more volume with the shape and atoms relaxed, at 0 K", "program": "dft", "known_error": "In our tests of r²SCAN on three strongly magnetic metals, the net moment's fall with pressure was within 12% of the measured one in two of them, but three times too small in YFe₂, and in 29 crystals whose d ln m/d ln V was 1 or more, another meta-GGA found no magnetic order in half, and typically differed by a factor of two in the rest."}, "notes": ["The values leave out spin–orbit coupling."], "caution": "The crystal's structure or ground state is in some doubt; see the notes after the results.", "values": {"log_moment_slope_with_log_volume": 9.42, "hydrostatic_bulk_modulus_GPa": 91.0}, "structure": {"cell": {"a": 4.433, "c": 8.81}, "sites": [["Hf", "2a", 0, 0, 0], ["Zr", "2b", 0, 0, 0.5], ["Zr", "2c", 0, 0.5, 0.25], ["Ti", "2d", 0, 0.5, 0.75]], "relaxed_in": "r²SCAN", "starting_structure": "a calculated one from the Alexandria database"}, "ground_state": {"method": "r²SCAN", "program": "dft", "energy_above_hull_meV_per_atom": 127, "magnetic_order": "ferromagnetic", "kind_of_order_is_decided_in_this_method": false}, "notes_on_the_results": {"notes": ["With 2% less and more volume (steps of 0.02 in ln V), and the shape and atoms relaxed, in the same magnetic order, the pressure changes by +1.89 and −1.75 GPa, which is a bulk modulus of 91.0 GPa. Each 1% of volume changes a by 0.40% and c by 0.20%.", "The integral of the spin density's size, which is 0.30 μB per atom, changes by −18.88% when squeezed and by +18.79% when stretched, so d ln m/d ln V is 9.42. The net moment changes by −0.070 and +0.064 μB per formula unit.", "The remaining notes are on the crystal's structure and ground state.", "The magnetic order is undecided, since the lowest states are too close to rank with confidence. DFT often gives a metal weak moments that the real one lacks, so this one's may not be real."]}, "run_times": {"this_property": ["r²SCAN relaxation in a fixed cell, 7 runs (4 atoms, 15×15×15 k-mesh, spin-polarised, 1 step): 26 to 72 s each on 16 vCPUs, summing to 5.3 min."]}}